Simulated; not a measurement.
{"formula": "InCrWO6", "space_group": "P-31c", "property": "electronic permittivity and Born charges", "method": {"name": "HSE06 perturbation theory, with the ions held, on the structure from r²SCAN+U (U = 1 eV on Cr and 3 eV on W), in its magnetic order", "program": "dft", "known_error": "In our tests of HSE06 on 15 magnetic insulators, beside four in which it gave no value or didn't finish, the electronic permittivity was typically 6% from the measured one, and no crystal's mean error was much over 10%, except in two compounds of Eu, whose values were 20 and 51% too high."}, "notes": ["The indices and the reflectance, at normal incidence, hold well below the gap and above the vibrations, and the polarisability is by Clausius and Mossotti's relation. A single permittivity is a mean over directions, and the single index and the reflectance follow from the mean electronic permittivity. The principal indices are listed lowest first, and the birefringence is their spread.", "Tensors have x along a and y in the plane of a and b, and a Born tensor is that of the atom at its site's listed position, with a row for each direction of the field.", "The structure's stability wasn't tested in HSE06.", "The values leave out spin–orbit coupling.", "The remaining notes are on the crystal's structure and ground state.", "In our tests on oxides, the gap in r²SCAN with a U missed measured ones by 0.5 eV on average, and was about as often too wide as too narrow.", "r²SCAN+U can choose the wrong magnetic order, or give one to a crystal that really has none."], "values": {"electronic_permittivity": 4.8, "refractive_index": 2.19, "principal_refractive_indices": [2.037, 2.265, 2.265], "birefringence": 0.228, "reflectance_below_the_gap": 0.139, "electronic_polarisability_Å3_per_formula_unit": 13.6, "electronic_permittivity_tensor": [[5.13, 0, 0], [0, 5.13, 0], [0, 0, 4.15]], "born_charges_e": [{"site": "In", "mean": 4.16, "tensor": [[3.88, -0.54, 0], [0.54, 3.88, 0], [0, 0, 4.7]]}, {"site": "Cr", "mean": 2.97, "tensor": [[3.71, 0, 0], [0, 3.71, 0], [0, 0, 1.49]]}, {"site": "W", "mean": 7.73, "tensor": [[8.63, 0, 0], [0, 8.63, 0], [0, 0, 5.94]]}, {"site": "O", "mean": -2.48, "tensor": [[-2.72, -0.83, 0], [-0.69, -2.69, -1.04], [-0.08, -1.1, -2.02]]}]}, "structure": {"cell": {"a": 5.061, "c": 9.218}, "sites": [["In", "2b", 0, 0, 0], ["Cr", "2c", "1/3", "2/3", 0.25], ["W", "2d", "2/3", "1/3", 0.25], ["O", "12i", 0.0097, 0.358, 0.6356]], "relaxed_in": "r²SCAN+U (U = 1 eV on Cr and 3 eV on W)", "starting_structure": "a calculated one from the Alexandria database"}, "ground_state": {"method": "r²SCAN+U", "program": "dft", "energy_above_hull_meV_per_atom": 10, "magnetic_order": "antiferromagnetic"}, "run_times": {"this_property": ["HSE06 single point (18 atoms, 32 k-points, spin-polarised): 48 s on 16 vCPUs (AMD EPYC).", "HSE06 DFPT permittivity and Born charges with their ground state (18 atoms, 32 k-points, further k-points of its own for the field's response, spin-polarised): 3.6 min on 32 vCPUs (AMD EPYC).", "Together these used 2.1 vCPU-hours."]}}